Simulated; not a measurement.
{"formula": "Cu2CdSnS4", "space_group": "I-42m", "property": "core-level binding energy in X-ray photoemission", "of": {"line": "Cd 3d5/2"}, "method": {"name": "HSE06 without the valence electrons' spin–orbit coupling, with a core electron taken out of one atom in a supercell of 64 atoms, and the valence electrons relaxed (ΔSCF)", "program": "dft", "known_error": "In our tests without moments, this calculation in HSE06 put 15 measured lines of elements past Ti too low by 0.4 to 2.8 eV, so only differences between one element's crystals should be set against measurements."}, "notes": ["The hole leaves the supercell charged. The DFT code adds 0.19 eV for its periodic images, with the electrons' permittivity of 9.4 to 10.9 that it gives in r²SCAN.", "Counted from the valence band's top, an energy tells as much of that top as of the atom's charge, and a spectrum that is counted from the Fermi level would lie higher.", "The energies are the calculation's own, with no measured line to set their scale. In the supercell, the DFT code's search for a lower state of the electrons was off. Satellites, vibrations and surfaces are left out.", "The remaining notes are on the crystal's structure and ground state.", "r²SCAN puts Cu's and Ag's filled d levels too high, so such a compound's gap is typically 0.6 to 1.1 eV too narrow, and can close."], "structure": {"cell": {"a": 5.582, "c": 10.882}, "sites": [["Cu", "4d", 0, 0.5, 0.25], ["Cd", "2a", 0, 0, 0], ["Sn", "2b", 0, 0, 0.5], ["S", "8i", 0.2416, 0.2416, 0.3603]], "relaxed_in": "r²SCAN", "starting_structure": "a calculated one from the Materials Project"}, "values": {"binding_energy_from_the_valence_band_top_eV": 402.37, "counted_from": "the valence band's top"}, "ground_state": {"method": "r²SCAN", "program": "dft", "energy_above_hull_meV_per_atom": 6, "magnetic_order": "none"}, "notes_on_the_results": {"notes": ["The same calculation in plain r²SCAN gives 405.18 eV. Part of that difference is the core's own, and alike in all of the element's crystals."]}, "run_times": {"this_property": ["HSE06 single point (8 atoms, 72 k-points): 21 s on 16 vCPUs (AMD EPYC).", "r²SCAN DFPT permittivity and Born charges with their ground state (8 atoms, 200 k-points, 10×10×10 k-mesh for the density and further k-points of its own for the field's response): 50 s on 16 vCPUs (AMD EPYC).", "pydefect, image-charge correction: 2 s on 4 vCPUs (AMD EPYC).", "HSE06 ΔSCF core-level binding energy from a ground state and a spin-polarised core-hole run (64 atoms, 9 k-points): 45 min on 32 vCPUs (AMD EPYC).", "r²SCAN single point (8 atoms, 72 k-points): 10 s on 4 vCPUs (AMD EPYC).", "r²SCAN ΔSCF core-level binding energy from a ground state and a spin-polarised core-hole run (64 atoms, 9 k-points): 2.2 min on 16 vCPUs (AMD EPYC).", "Together these used 25 vCPU-hours."]}}